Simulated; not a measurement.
{"formula": "Li2NiCl4", "space_group": "Cmmm", "property": "magnetic ordering temperature, exchange couplings and magnons", "method": {"name": "r²SCAN+U (U = 2.4 eV on Ni) fit to collinear orders' energies, with a classical Monte Carlo", "program": "The DFT code and UppASD 6.0.2", "known_error": "On oxides and fluorides with a U it was mostly too low, and came within a quarter of the measured ordering temperature for 7 of 9 in our first test but only 1 of 11 in a second, where it gave 0.1 to 2 times the measured one, and it was far too high for a ferromagnetic iodide."}, "notes": ["The couplings are from the energies of collinear orders, with the relaxed crystal held. 16 runs were made, in cells of up to 28 atoms. The k-meshes have 24 to 48 points.", "The magnons are from linear spin-wave theory without anisotropy.", "The Curie–Weiss temperature is much rougher than an ordering temperature, and can have the wrong sign where couplings compete.", "A coupling's neighbours are the number of such pairs that an atom of its first site has, on average.", "With the same couplings, quantum spins S would have mean-field and Curie–Weiss temperatures (S + 1)/S times as large as these classical ones.", "With a U the couplings and magnons may still be too strong. Classical spins order too low, which can hide that in the temperature.", "The remaining notes are on the crystal's structure and ground state.", "In our tests on five chlorides and bromides, the gap in r²SCAN with a U was up to 1.5 eV too narrow.", "r²SCAN+U can choose the wrong magnetic order, or give one to a crystal that really has none."], "values": {"neel_temperature_K": 13, "mean_field_temperature_K": 27, "curie_weiss_temperature_K": 13, "model_keeps_the_order": true, "magnon_bandwidth_meV": 15, "fastest_magnon_speed_km_per_s": 1.5, "slowest_magnon_speed_km_per_s": 0.74, "mean_spins_with_what_they_induce_μB": {"Ni": 2.0}, "chief_couplings": [{"pair": "Ni–Ni", "distance_Å": 3.54, "neighbours": 2, "spins": "parallel", "J_meV": 3.34}, {"pair": "Ni–Ni", "distance_Å": 6.26, "neighbours": 4, "spins": "opposed", "J_meV": 0.03}, {"pair": "Ni–Ni", "distance_Å": 7.09, "neighbours": 2, "spins": "parallel", "J_meV": -0.62}, {"pair": "Ni–Ni", "distance_Å": 7.19, "neighbours": 8, "spins": "opposed", "J_meV": -0.25}, {"pair": "Ni–Ni", "distance_Å": 7.24, "neighbours": 2, "spins": "parallel", "J_meV": -0.11}]}, "structure": {"cell": {"a": 7.243, "b": 10.202, "c": 3.545}, "sites": [["Li", "4e", 0.25, 0.25, 0], ["Ni", "2c", 0.5, 0, 0.5], ["Cl", "4g", 0.2709, 0, 0], ["Cl", "4j", 0, 0.263, 0.5]], "relaxed_in": "r²SCAN+U (U = 2.4 eV on Ni)", "starting_structure": "a calculated one, made by putting other elements into a structure from the Materials Project or the Crystallography Open Database and relaxing it with the learned potential PET-OMat"}, "ground_state": {"method": "r²SCAN+U", "program": "dft", "energy_above_hull_meV_per_atom": 0, "magnetic_order": "antiferromagnetic"}, "notes_on_the_results": {"notes": ["They are fitted to E = −Σ J e·e over pairs of unit vectors, so a positive J favours parallel spins. There are 5 couplings, out to 7.2 Å, which take in those of longer bonds. The fit misses the energies by 0.01 meV per spin, where those energies span 8.7 meV per spin.", "All of one atom's couplings add up to: Ni +7.09 meV. In such a sum each counts as positive where it favours this order. In the model, parallel spins lie 1.9 meV per spin above this order, with the structure held.", "In the model this order is stable against every small turn, so no spiral, canting or other order lies lower."]}, "run_times": {"this_property": ["r²SCAN+U single point, 14 runs (spin-polarised): from 13 s (14 atoms, 48 k-points) to 47 s (28 atoms, 24 k-points) on 4 vCPUs (Intel Xeon), summing to 5.3 min.", "r²SCAN+U single point, 2 runs (28 atoms, 24 k-points, spin-polarised): 10 to 15 s each on 16 vCPUs (Intel Xeon).", "UppASD, classical Heisenberg Monte Carlo temperature scan with the model's ground state and spin waves (2 spins and 18 couplings per cell, supercells of some thousands of spins): 19 s on 16 vCPUs (Intel Xeon).", "Together these used 33 vCPU-minutes."]}}